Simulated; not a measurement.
{"formula": "La2RuIr3Ga4", "space_group": "P-4m2", "property": "orbital make-up of the electronic states", "method": {"name": "r²SCAN, with Löwdin's projections of the states", "program": "our DFT code", "known_error": "In our tests on 61 crystals, our DFT code and VASP agreed within 0.05 eV on a centre and 1 point on a share nine times in ten, but another choice of orbitals often changes a share by 10 to 60% of itself, and typically moves a centre by 0.1 eV, or by 0.3 for an early metal's d and 0.7 for a metal's p."}, "notes": ["Our DFT code projects the states on free atoms' orbitals, made orthogonal by Löwdin's method, and our own script averages over energy, so counts and shares are approximate.", "A shell's centre is the mean energy of the middle 80% of its filled states, over all its element's atoms, and its marks are the means around their 10% and 90% points. Its count includes its share of the bonds, so a formally empty shell has one too.", "Energies are from the Fermi level, and states are counted down to −12 eV, or −17 for La 5d, Ga 4s and Ga 4p. A shell may have gaps between its marks, so its centre is a mean and needn't be a level. Weight in a distant band can pull a mark far out, and the centre too.", "Densities of states are of both spins, and are converged to about 5%, except beside narrow peaks and in dips. Those at the Fermi level are averaged over about 0.1 eV, so beside a steep edge they take in its tail.", "The rest of the states lies in shells that aren't named, such as most elements' outer s, or in no orbital, as between the atoms. Most metals' empty p shells aren't projected on, so their neighbours' counts and shares take in part of that weight.", "The d shell of La is wide enough to take in part of the neighbours' states, so its weight in the filled states and at the Fermi level can be too high.", "The f shell of La is empty in the free atom, so its count is mixed in from other states, and its weight in the filled states and at the Fermi level depends much on the projection.", "These states are calculated without spin–orbit coupling, which would split Ir 5d."], "values": {"filled_shells": {"La 5d": {"electrons_per_atom": 2.0, "centre_eV": -2.86, "lower_mark_eV": -7.0, "upper_mark_eV": -0.5}, "La 4f": {"electrons_per_atom": 0.2, "centre_eV": -1.81, "lower_mark_eV": -4.3, "upper_mark_eV": -0.3}, "Ru 4d": {"electrons_per_atom": 7.5, "centre_eV": -1.73, "lower_mark_eV": -4.0, "upper_mark_eV": -0.6}, "Ir 5d": {"electrons_per_atom": 8.1, "centre_eV": -2.53, "lower_mark_eV": -4.4, "upper_mark_eV": -1.2}, "Ga 4s": {"electrons_per_atom": 1.1, "centre_eV": -6.94, "lower_mark_eV": -8.7, "upper_mark_eV": -2.7}, "Ga 4p": {"electrons_per_atom": 2.1, "centre_eV": -3.32, "lower_mark_eV": -7.4, "upper_mark_eV": -0.8}}, "states_at_the_fermi_level_per_eV_per_atom": 0.53, "mean_states_per_eV_per_atom_in_ranges_from_the_fermi_level": {"−1.5 to 0 eV": 0.74, "−0.3 to 0 eV": 0.51, "0 to 0.3 eV": 0.5, "0 to 1.5 eV": 0.53}, "shares_at_the_fermi_level_percent": {"Ga 4p": 31, "Ir 5d": 26, "La 5d": 17, "Ru 4d": 11, "Ga 4s": 5, "La 4f": 3, "the rest": 7}, "states_at_the_fermi_level_per_eV_per_atom_of_its_element": {"La 5d": 0.46, "La 4f": 0.07, "Ru 4d": 0.59, "Ir 5d": 0.46, "Ga 4s": 0.062, "Ga 4p": 0.41}}, "structure": {"cell": {"a": 4.373, "c": 9.927}, "sites": [["La", "2g", 0, 0.5, 0.2321], ["Ru", "1a", 0, 0, 0], ["Ir", "1b", 0.5, 0.5, 0], ["Ir", "2g", 0, 0.5, 0.626], ["Ga", "1c", 0.5, 0.5, 0.5], ["Ga", "1d", 0, 0, 0.5], ["Ga", "2g", 0, 0.5, 0.879]], "relaxed_in": "r²SCAN", "starting_structure": "a calculated one from the Alexandria database"}, "ground_state": {"method": "r²SCAN", "program": "our DFT code", "energy_above_hull_meV_per_atom": 8, "magnetic_order": "none"}, "notes_on_the_results": {"notes": ["Within 1.5 eV of the Fermi level the density of states, per eV and atom and averaged over about 0.1 eV, is highest (1.15) at −1.20 eV. Within 1.5 eV of the Fermi level it is lowest (0.42) at +1.40 eV."]}, "run_times": {"this_property": ["Our DFT code, r²SCAN single point with density of states (10 atoms, 256 k-points, 1,575-point k-mesh for the density of states): 34 s on 16 vCPUs (AMD EPYC)."]}}